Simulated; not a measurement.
{"formula": "YNiAl2", "space_group": "Cmcm", "property": "electric field gradients and quadrupole couplings", "method": {"name": "r²SCAN", "program": "our DFT code", "known_error": "In our tests on 74 crystals, 83 quadrupole couplings of various elements lay typically 10% from the measured ones, and within 25% four times in five, though small ones can be far off."}, "notes": ["The gradients are for atoms at rest. Vzz is the tensor's principal value of largest size. A coupling is the size of eQVzz/h, for the isotope's tabulated quadrupole moment Q (Stone, IAEA, INDC(NDS)-0833, 2021).", "The gradient at Ni is less sure than the known error says. In our repeats of gradients over 0.3 × 10²¹ V/m² that passed our other checks, our DFT code's and VASP's sizes differed by over a quarter at 17 of 48 sites of Ni and 12 of 44 of Ir, against 4% of all others."], "caution": "Some of these results are doubtful; see the notes after them.", "structure": {"cell": {"a": 4.03, "b": 10.294, "c": 6.836}, "sites": [["Y", "4c", 0, 0.0595, 0.25], ["Ni", "4c", 0, 0.7842, 0.25], ["Al", "8f", 0, 0.3383, 0.0554]], "relaxed_in": "r²SCAN", "starting_structure": "a calculated one from the Materials Project"}, "values": {"sites": {"Y": {"Vzz_1e21_V_per_m2": -7.95, "asymmetry": 0.75}, "Ni": {"Vzz_1e21_V_per_m2": 2.98, "asymmetry": 0.2, "isotope": "61Ni", "quadrupole_coupling_size_MHz": 11.7, "highest_NQR_line_MHz": 5.88}, "Al": {"Vzz_1e21_V_per_m2": 2.22, "asymmetry": 0.15, "Vzz_axis": "along b", "isotope": "27Al", "quadrupole_coupling_size_MHz": 7.86, "highest_NQR_line_MHz": 2.35}}}, "ground_state": {"method": "r²SCAN", "program": "our DFT code", "energy_above_hull_meV_per_atom": 0, "magnetic_order": "none"}, "notes_on_the_results": {"notes": ["By Löwdin's projections, Al's p orbital along the axis of Vzz holds 0.76 electrons, and the two across it 0.84 each on average. These counts move charge from anions to cations, so they compare only between sites with like neighbours, and to about 0.03 electron. So small an imbalance says little about the gradient.", "At Y and Ni, a coarser mesh of k-points may change the gradient by up to a quarter, or by 0.04 × 10²¹ V/m² where it is small."]}, "run_times": {"this_property": ["Our DFT code, r²SCAN single point with electric field gradients, 2 runs (8 atoms): 6 s (1,344 k-points) and 10 s (2,880 k-points) on 16 vCPUs (AMD EPYC).", "Our DFT code, r²SCAN single point (8 atoms, 600 k-points): 14 s on 4 vCPUs (AMD EPYC).", "Together these used 5.2 vCPU-minutes."]}}